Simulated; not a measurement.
{"formula": "EuRuOsP2", "space_group": "I-4m2", "property": "Mössbauer parameters", "of": {"nucleus": "99Ru"}, "method": {"name": "r²SCAN", "program": "dft", "known_error": "In our tests its isomer shifts missed 11 measured ones by 0.06 mm/s on average, of a range of 1.9."}, "notes": ["The parameters are for atoms at rest. Velocities are for the γ ray of 89.4 keV. The coupling is eQVzz, for the excited level's tabulated quadrupole moment Q of +231 mb (Stone, IAEA, INDC(NDS)-0833, 2021).", "The hyperfine field rests on the calculated magnetic order, leaves out its orbital and dipolar parts, which can be as large, and isn't given as a value. In our tests on two oxides, with parallel spins, it was 0.9 and 2.9 times the measured one.", "The isomer shift is against Ru metal, from the density at the nucleus by a straight line that is fitted to the measured shifts of 11 sites. Four of those are complex ions, which we calculated in salts of our own choice. We haven't compared this nucleus's calculated couplings with measured ones.", "Spin–orbit coupling is left out, which can move the gradients at and beside Eu and Os. In our tests it moved some heavy elements' by next to nothing, and Bi's in Bi₂Se₃ by over half.", "The gradients are those of the magnetic state, whose order, uneven filling of the orbitals or slight distortion can give a site a gradient or an asymmetry that the structure's symmetry forbids.", "The remaining notes are on the crystal's structure and ground state.", "r²SCAN puts Eu's filled 4f levels too high, which narrows the gap of a compound of divalent Eu or closes it, and its volume can be 5% too small.", "r²SCAN can choose the wrong magnetic order in a metal."], "structure": {"cell": {"a": 4.039, "c": 10.763}, "sites": [["Eu", "2a", 0, 0, 0], ["Ru", "2c", 0, 0.5, 0.25], ["Os", "2d", 0, 0.5, 0.75], ["P", "4e", 0, 0, 0.3558]], "relaxed_in": "r²SCAN", "starting_structure": "a calculated one from the Open Quantum Materials Database"}, "values": {"sites": {"Ru": {"isomer_shift_mm_per_s": -0.45, "quadrupole_coupling_mm_per_s": 0.36, "Vzz_1e21_V_per_m2": 4.7, "asymmetry": 0, "Vzz_axis": "along c", "contact_hyperfine_field_T": null}}}, "ground_state": {"method": "r²SCAN", "program": "dft", "energy_above_hull_meV_per_atom": 0, "magnetic_order": "ferromagnetic"}, "notes_on_the_results": {"notes": ["At Ru the calculation gives a contact hyperfine field of −3.4 T, counted as positive along the crystal's net spin moment.", "By Löwdin's projections, Ru's d orbitals hold 7.53 electrons, and dxy + dx²−y² − (dxz + dyz)/2 − dz² is −0.24, with z along the axis of Vzz. These counts move charge from anions to cations, so they compare only between sites with like neighbours, and to about 0.03 electron. A positive imbalance makes Vzz more positive, but uneven p orbitals, which aren't counted, often outweigh it."]}, "run_times": {"this_property": ["r²SCAN single point with electric field gradients (5 atoms, 4,608 k-points, spin-polarised): 33 s on 16 vCPUs (AMD EPYC).", "r²SCAN single point with electric field gradients (5 atoms, 2,048 k-points, spin-polarised): 54 s on 4 vCPUs (AMD EPYC).", "r²SCAN single point (5 atoms, 972 k-points, spin-polarised): 29 s on 4 vCPUs (AMD EPYC).", "Together these used 14 vCPU-minutes."]}}